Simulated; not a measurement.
{"formula": "La2Pt4AuP3", "space_group": "P-4m2", "property": "relaxed structure and formation energy", "method": {"name": "r²SCAN", "program": "our DFT code", "known_error": "On compounds other than oxides and halides in our tests, it missed measured formation enthalpies by 0.06 eV per atom and volumes by 1.6% on average. Its competing phases and elements may have used any of our builds. Put on one zero, their energies agreed within 0.13 meV per atom in nine of ten, but about one magnetic run in fifty ended in another state."}, "notes": ["The values with spin–orbit coupling rest on a further run, with no atom moved. All the others leave it out. In our tests on six compounds, our DFT code and VASP differed by 0.01 eV per atom on average in the coupling's effect on the formation energy.", "The hull is built from a list of measured and predicted phases of these elements, in the same method. Most of those were relaxed by a learned potential and then loosely by DFT, which in a few left the potential's cell as it was.", "In our tests the cohesive energies of 22 transition metals missed by 0.4 eV per atom on average, and a compound carries its elements' errors in proportion.", "The states at the Fermi level are averaged over about 0.1 eV.", "A label such as Pt1 counts that element's sites, in the structure's order.", "The formation energy is relative to double hcp La, fcc Pt, fcc Au and black P (measured enthalpies usually start from red P or else from white P, which lies higher).", "Our list of phases has no other structure of this formula, so none was compared."], "values": {"formation_energy_eV_per_atom": -0.966, "energy_above_hull_meV_per_atom": 178, "cohesive_energy_eV_per_atom": 5.38, "band_gap_eV": 0.0, "states_at_fermi_level_per_eV_per_atom": 0.5, "unenhanced_sommerfeld_coefficient_mJ_per_K2_per_mol_of_atoms": 1.17, "density_g_per_cm3": 11.91, "volume_Å3_per_atom": 18.8, "magnetic_order": "none", "formation_energy_with_spin_orbit_eV_per_atom": -0.948, "band_gap_with_spin_orbit_eV": 0.0, "states_at_fermi_level_with_spin_orbit_per_eV_per_atom": 0.49, "dimensions_of_bonding": 3, "is_polar": false, "nearest_neighbours_Å": {"Pt–P": 2.29, "Pt–Au": 2.67, "La–Pt": 3.18}, "neighbours": {"La": "8 Pt (4 at 3.18 and 4 at 3.33 Å), 6 P (4 at 3.29 and 2 at 3.37 Å) and 2 Au at 3.37 Å [LaP₆ trigonal prism; 1 more P at 3.81 Å]", "Pt1 and Pt2": "4 P at 2.48 Å, 4 Pt at 3.02 Å and 4 La at 3.33 Å [PtP₄ tetrahedron, angles 105 to 119°]", "Pt3": "3 P (1 at 2.29 and 2 at 2.67 Å), 2 Au at 2.67 Å and 4 La at 3.18 Å", "Au": "4 Pt at 2.67 Å, 4 P at 3.02 Å and 4 La at 3.37 Å", "P1": "4 Pt at 2.67 Å, 4 Au at 3.02 Å and 4 La at 3.37 Å [distorted PPt₄Au₄La₄ cuboctahedron]", "P2": "5 Pt (1 at 2.29 and 4 at 2.48 Å) and 4 La at 3.29 Å"}, "lowest_mixture_of_other_formulas": [{"formula": "La2Pt4P3", "space_group": "I-4m2", "share_of_atoms": 0.75, "formation_energy_eV_per_atom": -1.27, "structure_is_by_analogy": true}, {"formula": "LaAu6", "space_group": "C2/c", "share_of_atoms": 0.117, "formation_energy_eV_per_atom": -0.484, "structure_is_by_analogy": true}, {"formula": "LaPt3P", "space_group": "P4/nmm", "share_of_atoms": 0.083, "formation_energy_eV_per_atom": -1.145, "structure_is_from": "our own calculations"}, {"formula": "PtP2", "space_group": "Pa-3", "share_of_atoms": 0.05, "formation_energy_eV_per_atom": -0.794, "structure_is_from": "the Materials Project"}], "energy_above_that_mixture_meV_per_atom": 178}, "structure": {"cell": {"a": 4.271, "c": 10.308}, "sites": [["La", "2g", 0, 0.5, 0.2476], ["Pt", "1a", 0, 0, 0], ["Pt", "1b", 0.5, 0.5, 0], ["Pt", "2g", 0, 0.5, 0.6562], ["Au", "1c", 0.5, 0.5, 0.5], ["P", "1d", 0, 0, 0.5], ["P", "2g", 0, 0.5, 0.878]], "relaxed_in": "r²SCAN", "before_relaxation": {"source": "a guess, made by putting other elements into a known structure and scaling its cell", "space_group": "P-4m2", "cell": {"a": 4.354, "c": 9.93}, "sites": [["La", "2g", 0, 0.5, 0.2487], ["Pt", "1a", 0, 0, 0], ["Pt", "1b", 0.5, 0.5, 0], ["Pt", "2g", 0, 0.5, 0.6177], ["Au", "1c", 0.5, 0.5, 0.5], ["P", "1d", 0, 0, 0.5], ["P", "2g", 0, 0.5, 0.8685]]}}, "notes_on_the_results": {"notes": ["DFT reaches this structure both by itself and after a learned potential has taken the relaxation's first steps. No distortion of lower symmetry was looked for, except any that an order of spins or orbitals brings, so the crystal may be unstable against one.", "Through its 6 P, La shares faces with 2 La, edges with 2 La, 9 Pt and 2 Au, and corners with 8 La (La–P–La 127 to 134°), 10 Pt and 4 Au. Through their 4 P, Pt1 and Pt2 each share edges with 4 La and 4 Pt, and corners with 8 La and 8 Pt (Pt–P–Pt 119 to 121°). Through its 3 P, Pt3 shares edges with 5 La and 2 Au, and corners with 2 La, 10 Pt (Pt–P–Pt 106 to 121°) and 4 Au. Through its 4 P, Au shares edges with 4 La, 4 Pt and 4 Au, and corners with 8 La, 8 Pt and 4 Au (Au–P–Au 180°).", "No lower state came from starting with parallel or opposed spins."]}, "run_times": {"relaxation_and_ground_state": ["The learned potential PET-MAD, first guess at the structure, which DFT may not use (10 atoms): 9 s on 4 vCPUs (AMD EPYC).", "Our DFT code, r²SCAN single point, 10 runs (10 atoms): from 15 s (192 k-points, spin-polarised, light settings) to 39 s (486 k-points) on 4 vCPUs, summing to 4.4 min.", "Our DFT code, r²SCAN single point, 3 runs (20 atoms, spin-polarised, light settings): from 10 s (96 k-points) to 27 s (128 k-points) on 16 vCPUs, summing to 64 s.", "Our DFT code, r²SCAN relaxation, 2 runs (10 atoms): 25 s (72 k-points, 7 steps) and 46 s (196 k-points, 8 steps) on 4 vCPUs (Intel Xeon).", "Our DFT code, r²SCAN single point with band energies (10 atoms, 256 k-points, bands at 126 k-points): 8 s on 16 vCPUs (AMD EPYC).", "Our DFT code, r²SCAN single point with density of states (10 atoms, 147 k-points, 1,176-point k-mesh for the density of states): 35 s on 4 vCPUs (Intel Xeon).", "Our DFT code, r²SCAN+SOC single point with density of states (10 atoms, 147 k-points, 1,176-point k-mesh for the density of states): 27 s on 16 vCPUs (AMD EPYC).", "Together these used 52 vCPU-minutes."]}}